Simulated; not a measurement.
{"step": "AlH3(N(CH3)3)* → AlH2(N(CH3)3)* + H*", "covered_by": "acac*, 4 in the cell, or 2.5 a nm²", "abbreviations": {"acac": "acetylacetonate, C5H7O2"}, "face": "RuAl(100)", "about": "Part of a network of reactions for the thermal atomic layer deposition of RuAl on itself. The slab was cut from the crystal at rev-vdW-DF2's lattice (a = 2.993 Å), and is 8.8 Å thick, with its lowest 57% of atoms held and Al outermost. In rev-vdW-DF2 it had the lowest surface energy of 8 endings of 5 low-index faces that aren't polar, each in its smallest cell, at chemical potentials midway between those of the film's equilibria with its two neighbouring solids. In rev-vdW-DF2's tests of this slab with Cl, CO and an adatom, a finer k-mesh than the energies' moved an energy of adsorption by up to 0.02 eV (0.9%), a wider cell (where the site was the same) by 0.02 eV (0.9%), and more held layers by 0.02 eV (1.2%), where the percentages are of those energies' mean size.", "method": "Plane-wave PAW DFT in our DFT code. rev-vdW-DF2 made the structures and vibrations, from starts that learned potentials proposed, and r²SCAN+rVV10, optB88-vdW and RPBE are single points on those structures. optB88-vdW is close kin to rev-vdW-DF2, so their agreement shows little. RPBE has no dispersion, so it binds large fragments too weakly, to the slab and to each other. A star marks what is adsorbed. Energies are electronic, with no zero-point energy unless they say so. PET-MAD ran with D3 dispersion. The slab is Al72Ru54, with its lowest 72 atoms held, in a cell of 1.61 nm² by 27.5 Å, with a dipole correction. Its k-mesh is 2×2 shifted for structures and 3×3 for energies, which are extrapolated from a Gaussian smearing of 0.2 eV. Each energy had a search for lower electronic states. rev-vdW-DF2's also tested for a magnet, and the other methods have spin only where it found one. In a bond or a structure the slab's atoms are marked (s) and the layer's (l), and z is from the slab's highest atom under the layer alone. Atoms count as bonded within 1.22 times the sum of their covalent radii plus 0.1 Å, and hollows of different stacking aren't told apart. Wavenumbers are with the slab held still, so by the reduced mass the stretch of a bond to one of its atoms is too low, by up to about half where that atom is much the lighter. The layer is held still too, so the stretch of a heavy atom's bond to one of its light atoms can be several times too low. The layer's copies are spectators, and whatever the equation names is added to them. Every structure has that same count, which stay whole on the slab but are arranged anew, and its energy is taken against the layer alone, as its own search arranged it, which needn't be the lowest way. What is added can squeeze the spectators into the rest of a small cell, which can cost more than on a wide face at this coverage. Only a metal atom that is added, bare or in a complex, may bond to spectators, and not if one of its ligands is their like. Any other bond to one counts as another species, and so as another step. Whether such a layer would form, or last at a process's temperature, isn't tested here. Each reactant and product is at its lowest found, in a cell of its own with the whole layer. But AlH3(N(CH3)3)* was sought by landing the free molecule, so a lower form may lie behind a barrier. A path may pass through such a form, and the values still count from the given one.", "the_layer_alone_in_rev-vdW-DF2": {"copies_by_their_bonds": {"O to 1 Al (×2)": 3, "C to 1 Al; O to 1 Al (×2)": 1}}, "search": "The learned potential PET-MAD began 18 scans and 40 guesses with the bonds half made, tried tops in 64 further arrangements of the spectators, and refined the lowest. DFT tried 2 of its lowest paths, and a lower one may exist. Moves between sites, of the spectators too, are taken to be faster than the step.", "known_errors": ["Against 15 barriers of small molecules on Ru, Rh, Ir and NiAl, derived from measurements (three are those of functionals that match molecular beams, one of them RPBE), the mean absolute error was 0.41 eV (46% of the mean size) in rev-vdW-DF2, 0.50 (55%) in r²SCAN+rVV10, 0.35 (39%) in optB88-vdW and 0.16 (18%) in RPBE. On average rev-vdW-DF2 put the 7 from the gas 0.56 eV (77%) too low, the 5 splittings on the surface 0.29 eV (31%) too low and the 3 recombinations 0.28 eV (22%) too high. In rev-vdW-DF2, 29 differences between them of over 0.2 eV (0.87 on average) were 58% off, and 86% had the right sign. So rev-vdW-DF2 missed our pass mark (0.2 eV and 25%, with differences under 50% off and 85% right in sign). RPBE met it. Trends between faces are barely tested. No measured case had a halogen, a precursor or a large ligand, or was on Mo or a silicide.", "In all 26 whole reactions that were checked against tabulated enthalpies (of metal halides, carbonyls and RuO₄), all four methods put the way from the gaseous precursor to the film too far uphill, by a mean 1.6 to 1.9 eV a molecule (47% to 57% of the mean size). Their spread doesn't show this error, and how it's shared among the steps is unknown.", "That check is of clean faces. Among spectators only two values were checked, water's binding among O on Ru and CO's barrier to burning among O on Rh (with 0.44 of a layer, against the measured 0.5), and the mean absolute error was 0.18 eV (20% of the mean size) in rev-vdW-DF2, 0.33 (37%) in r²SCAN+rVV10, 0.18 (21%) in optB88-vdW and 0.27 (30%) in RPBE. These are too few for a pass.", "A lower arrangement may exist. A fragment that is no step's reactant has seldom had such a start.", "Of 161 random states and tops on covered faces, a search twice as long from another seed found one lower by over 0.1 eV for 29 (18%), by 1.12 eV at most, and only a higher one for 25. It found one for 1 of the 2 that had none.", "In 14 random cases with no spin in the narrower cells, VASP's r²SCAN+rVV10 gave the saddles' heights over their two ends within 0.008 eV of this program's on average (1.0% of their mean size), and 0.04 eV at worst."], "outcome": "The top is a saddle that was converged on DFT's forces, with a negative curvature along its mode. DFT relaxations from its two sides gave the structures before and after it. Those could stop at 0.05 eV/Å, so either may be a shelf and no true minimum.", "top_above_the_reactants_eV": {"covered": {"rev-vdW-DF2": 1.03, "r²SCAN+rVV10": 0.98, "optB88-vdW": 1.05, "RPBE": 0.86, "range": "0.19 eV, 19% of their mean size (0.07 eV without RPBE)"}, "clean": {"rev-vdW-DF2": 0.88, "r²SCAN+rVV10": 1.01, "optB88-vdW": 0.86, "RPBE": 0.84}}, "top_above_the_free_molecule_eV": {"covered": {"rev-vdW-DF2": -0.72, "r²SCAN+rVV10": -1.17, "optB88-vdW": -0.82, "RPBE": 1.19, "range": "2.36 eV, 242% of their mean size (0.45 eV without RPBE)", "signs": "differ, but only by RPBE's"}, "clean": {"rev-vdW-DF2": -1.23, "r²SCAN+rVV10": -1.32, "optB88-vdW": -1.21, "RPBE": -0.44}}, "rise_of_the_top_from_the_clean_face_eV": {"rev-vdW-DF2": 0.51, "r²SCAN+rVV10": 0.16, "optB88-vdW": 0.39, "RPBE": 1.62, "range": "1.46 eV, 218% of their mean size (0.35 eV without RPBE)", "signs": "agree"}, "entrance": "PET-MAD pressed the molecule through the layer onto the slab and lifted it off in several ways, and DFT relaxed only the highest point of the lowest one or two, with the height of its centre held and springs that keep its bonds from stretching far, which can raise it. A point whose layer then moved by over 0.8 Å is passed over, so the easiest way in may be lower. It lay 6.5 Å from the slab, and at 0.41 eV against the free molecule in rev-vdW-DF2. It was still 1.2 Å above the layer there, so that energy probably comes from bending the molecule or rearranging the layer, which weren't told apart. It may be a real cost of getting ready to bind, or may be the search's. The layer moved by up to 0.7 Å in that relaxation, so a point further in may lie higher.", "rates": {"about": "By transition-state theory, at kT/h over the highest in free energy of the top and the two sides, with no tunnelling, diffusion or count of equivalent paths. Where two fragments meet, a constant is per site, and is to be multiplied by both coverages. The adsorbate's atoms vibrate harmonically on a rigid slab, with imaginary modes and those under 50 cm⁻¹ raised to that, which understates the entropy of what is loosely bound. They leave out the layer's own vibrations and the entropy of its arrangements. The products apart have no energy here, so no rise to them is counted.", "°C": [200, 300, 400], "forward": {"rev-vdW-DF2_zero_point_change_to_the_top_eV": -0.1, "rev-vdW-DF2_prefactor_over_the_top_at_300_°C_per_s": "8.5e+12", "log10_rate_constant_per_s": {"rev-vdW-DF2": [2.9, 4.7, 6.0], "r²SCAN+rVV10": [3.4, 5.1, 6.3], "optB88-vdW": [2.7, 4.5, 5.9], "RPBE": [4.7, 6.2, 7.3], "range": [2.0, 1.7, 1.4], "range_without_RPBE": [0.7, 0.6, 0.4]}}, "from_the_gas": {"about": "Of an ideal gas that is trapped at every collision, and then either leaves or takes this step, on 15 sites a nm². It assumes a free way to where the path begins, which may be a ready hole in the layer, so the real chance may be orders of magnitude lower.", "collisions_per_site_and_s_at_10_Pa": [8600.0, 7800.0, 7200.0], "log10_chance_per_collision_if_the_way_in_is_free": {"rev-vdW-DF2": [0.0, -0.1, -0.5], "r²SCAN+rVV10": [0.0, 0.0, 0.0], "optB88-vdW": [0.0, 0.0, -0.1], "RPBE": [-18.6, -16.3, -14.6], "range": [18.6, 16.3, 14.6], "range_without_RPBE": [0.0, 0.1, 0.5]}}}, "in_rev-vdW-DF2": {"apart": {"AlH3(N(CH3)3)*": "Al to 4 Al and 1 Ru; H to 1 Al (×3); Al to a spectator's O", "H*": "H to 1 Al"}, "along_the_path": {"before": {"eV_against_the_top_on_the_structures_mesh": -0.95, "parting_Al1–H15_Å": 1.76, "bonded": "Al to 4 Al and 1 Ru; H to 1 Al (×3); Al to a spectator's O"}, "top": {"eV_against_the_top_on_the_structures_mesh": 0.0, "parting_Al1–H15_Å": 3.32, "bonded": "Al to 4 Al and 1 Ru; H to 2 Al; H to 1 Al (×2); Al to a spectator's O"}, "after": {"eV_against_the_top_on_the_structures_mesh": -0.49, "parting_Al1–H15_Å": 4.76, "bonded": "Al to 4 Al and 1 Ru; H to 1 Al (×3); Al to a spectator's O"}}, "at_the_top": {"bonds_to_the_slab_Å": {"Al1–Ru(s)": [2.68], "Al1–Al(s)": [2.69, 2.72, 2.72, 2.83], "H15–Al(s)": [1.81, 2.01], "H16–Al(s)": [1.74], "H17–Al(s)": [1.77]}, "own_bonds_Å": {"Al1–N6": 2.15, "C2–N6": 1.49, "N6–C7": 1.49, "N6–C11": 1.49, "Al1–H16": 1.82, "Al1–H17": 1.81}, "bader_charge_e": -0.44, "bader_charges_e": {"Al1": 2.01, "C2": 0.29, "N6": -1.1, "C7": 0.26, "C11": 0.28}, "work_function_eV": {"the_layer_alone": 2.97, "with_it": 2.48}, "moment_of_the_cell_μB": 0.56, "wavenumbers_cm-1": "209i 60 82 111 145 196 217 246 285 303 316 319 350 407 435 497 621 694 748 799 966 981 1031 1067 1082 1088 1094 1184 1209 1214 1225 1300 1382 1386 1416 1421 1422 1427 1438 1444 1456 1462 2906 2917 2926 2990 3013 3015 3035 3049 3081", "to_the_nearest_spectators_Å": ["Al1–O(l) 1.89", "H3–H(l) 2.37", "H14–C(l) 2.60"], "structure_Å": "Al1 0.00 0.00 1.50; C2 0.32 0.46 4.43; H3 0.94 1.29 4.09; H4 -0.09 0.70 5.43; H5 0.93 -0.45 4.50; N6 -0.80 0.26 3.48; C7 -1.67 1.47 3.58; H8 -1.07 2.36 3.34; H9 -2.49 1.39 2.86; H10 -2.06 1.54 4.61; C11 -1.61 -0.93 3.85; H12 -0.98 -1.83 3.82; H13 -2.03 -0.79 4.86; H14 -2.42 -1.04 3.12; H15 -3.19 0.87 1.24; H16 0.07 1.82 1.63; H17 -0.13 -1.80 1.68; Ru(s) -0.08 -0.03 -1.18; Al(s) 0.00 2.18 -0.07; Al(s) 2.18 -0.02 -0.12; Al(s) -2.33 0.02 -0.11; Al(s) -0.07 -2.24 -0.04; Al(s) -4.17 1.94 -0.14; O(l) 1.86 -0.09 1.80; H(l) 2.75 2.82 3.91; C(l) -4.61 -2.44 2.93"}}, "notes": ["Some of the clean face's values are from a cell of another width.", "In RPBE the reactant lies above the free molecule at this structure, so barriers and rates from that state mean little there."], "run_times": ["a search for a fragment's layers with the learned potential PET-MAD (266 atoms): 10,473 s on 16 vCPUs (AMD EPYC).", "anneals by molecular dynamics, and relaxations with a learned potential, and not DFT (182 atoms): 135 s on one shared H100.", "relaxations with a learned potential, and not DFT (182 atoms): 2 s on one shared H100.", "rev-vdW-DF2 relaxation of a slab in our DFT code, 4 runs (182 atoms): 1,372 to 1,521 s each on 16 vCPUs (AMD EPYC).", "rev-vdW-DF2 single point on a slab in our DFT code, with a search for lower electronic states, 4 runs (182 to 199 atoms): 48 to 1,594 s each on 16 vCPUs (AMD EPYC, Intel Xeon).", "a search for a fragment's poses with the learned potential PET-MAD (143 atoms): 1,242 s on 16 vCPUs (AMD EPYC).", "a search for a step's saddles with the learned potential PET-MAD, 2 runs (143 to 199 atoms): 2,850 to 3,435 s each on 16 vCPUs (Intel Xeon).", "a search for a fragment's poses among spectators with the learned potential PET-MAD (199 atoms): 2,370 s on 16 vCPUs (AMD EPYC).", "rev-vdW-DF2 search for a saddle and its ends in our DFT code, with the learned potential PET-MAD choosing the steps (199 atoms): 2,231 s on 16 vCPUs (Intel Xeon).", "r²SCAN+rVV10 single point on a slab in our DFT code, with a search for lower electronic states (182 atoms): 230 s on 16 vCPUs (AMD EPYC).", "optB88-vdW single point on a slab in our DFT code, with a search for lower electronic states (182 atoms): 203 s on 16 vCPUs (Intel Xeon).", "RPBE single point on a slab in our DFT code, with a search for lower electronic states (182 atoms): 90 s on 16 vCPUs (AMD EPYC).", "r²SCAN+rVV10 single point on a slab in our DFT code, with a search for lower electronic states (199 atoms): 287 s on 32 vCPUs (AMD EPYC).", "optB88-vdW single point on a slab in our DFT code, with a search for lower electronic states (199 atoms): 355 s on 32 vCPUs (AMD EPYC).", "RPBE single point on a slab in our DFT code, with a search for lower electronic states (199 atoms): 175 s on 32 vCPUs (AMD EPYC).", "rev-vdW-DF2 force constants of an adsorbate by finite differences in our DFT code, 3 runs (199 atoms): 900 to 1,513 s each on 16 vCPUs (AMD EPYC, Intel Xeon)."]}